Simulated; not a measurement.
{"formula": "K3Ba2OsO6", "space_group": "C2/m", "property": "magnetic ground state among collinear orders", "method": {"name": "r²SCAN", "program": "dft", "known_error": "On insulators without a U in our tests, it told rightly whether a magnet has a net moment or is an antiferromagnet in 124 of 135, missed measured ordered moments by 0.4 μB on average, and gave an order to 9 of 22 that really have none. Its competing phases and elements may have used any of our builds. Put on one zero, their energies agreed within 0.13 meV per atom in nine of ten, but about one magnetic run in fifty ended in another state."}, "notes": ["The moments are spins alone, and a site's is that within a sphere whose radius is about 0.4 of its atom's shortest bond. That holds only a third to three quarters of a 4d or 5d ion's spin.", "A label such as O1 counts that element's sites, in the structure's order.", "The values with spin–orbit coupling rest on a further run, with no atom moved and the spins started along c. All the others leave it out.", "With spin–orbit coupling a gap in r²SCAN is usually too narrow, so it needn't be nearer the real one than the gap without.", "The magnetic orders were compared without spin–orbit coupling, which is strong on Os, and can change which is lowest."], "caution": "Some of these results are doubtful; see the notes after them.", "structure": {"cell": {"a": 6.334, "b": 11.05, "c": 6.442, "beta": 109.21}, "sites": [["K", "2a", 0, 0, 0], ["K", "4g", 0, 0.3465, 0], ["Ba", "4h", 0, 0.1679, 0.5], ["Os", "2d", 0, 0.5, 0.5], ["O", "4i", 0.2988, 0, 0.6863], ["O", "8j", 0.1935, 0.3704, 0.6926]], "relaxed_in": "r²SCAN", "starting_structure": "a calculated one from the Alexandria database"}, "values": {"magnetic_order": "antiferromagnetic", "kind_of_order_is_decided_in_this_method": true, "net_moment_μB_per_formula_unit": 0.0, "site_moments_μB": {"Os": [1.44, -1.44], "O1": [0.12, -0.12], "O2": [0.12, -0.12]}, "with_spin_orbit": {"sizes_of_spin_moments_μB": {"Os": 1.39}}, "without_it_on_the_same_k_points": {"sizes_of_spin_moments_μB": {"Os": 1.44}}, "list_of_orders": [{"order": "the ground state's order (spins opposed in none of the Os–Os pairs at 6.33 Å, all at 6.37 Å and all at 6.44 Å)", "energy_meV_per_magnetic_atom": -7.2}, {"order": "spins opposed in all of the Os–Os pairs at 6.33 Å, half at 6.37 Å and all at 6.44 Å", "energy_meV_per_magnetic_atom": -4.9}, {"order": "spins opposed in all of the Os–Os pairs at 6.33 Å, half at 6.37 Å and none at 6.44 Å", "energy_meV_per_magnetic_atom": -4.5}, {"order": "spins opposed in none of the Os–Os pairs at 6.33 Å, none at 6.37 Å and all at 6.44 Å", "energy_meV_per_magnetic_atom": -4.0}, {"order": "parallel spins", "energy_meV_per_magnetic_atom": 0}]}, "ground_state": {"method": "r²SCAN", "program": "dft", "energy_above_hull_meV_per_atom": 35}, "notes_on_the_results": {"notes": ["By their coarse meshes of k-points, the list's energies can be several meV off.", "Spins are parallel out to 6.33 Å, and opposed in all of the Os–Os pairs at 6.37 Å and in all at 6.44 Å. With its spins parallel, the net moment is 3.00 μB per formula unit, which counts the spin outside the spheres too.", "This is the lowest state found from seven collinear starts. The list's distances and energies, per Os, are from rougher runs with fewer k-points, on the structure relaxed from parallel spins. With the full k-points, and relaxed only where that promised a gain, this state lies 7.0 meV per Os below parallel spins. Relaxing this order promised next to no gain, so its structure is the one to which the parallel start relaxed. The list leaves out further states, from −2.6 up.", "Without a U, the gap in r²SCAN of a compound with moments on an open d shell can be several times too narrow."]}}